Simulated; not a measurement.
{"formula": "RhCu5Zn2", "space_group": "Pbam", "property": "optical response and colour of a metal", "method": {"name": "r²SCAN", "program": "dft", "known_error": "In our tests on 21 metals, its reflectance near 633 nm missed the measured one by 4 percentage points in the median, but by 19 to 28 in copper, TiN and AuAl₂, and in an earlier test by 38 in VN."}, "notes": ["The spectrum is that of independent particles, without local fields or spin–orbit coupling. The free electrons' damping isn't calculated, but taken as 0.1 eV. The transitions between bands are smeared by 0.1 eV, and their lifetimes, which would smooth peaks and dips, are left out.", "A reflectance is a flat surface's at normal incidence, and the colour is that of its mirror reflection in daylight. They and ε are means over polarisations. The film is free-standing and has that mean ε, and the sunlight is AM1.5G. The sphere is far smaller than the wavelength, and a value for a range is a mean over photon energy.", "r²SCAN puts the filled d bands of Cu too high, so any transitions from them begin too low, in a true metal by some tenths of an eV.", "The lowest plasmon is taken as the first energy at which ε₁ rises through zero with an ε₂ under 2, or under 5 if that zero is sharp. The strongest peak of energy loss can lie far higher. Over 8 eV ε₁ often grazes zero, so the plasmon can be many eV wide, and another zero could have counted. Its energy hasn't been tested against measurement."], "structure": {"cell": {"a": 5.2, "b": 10.349, "c": 3.631}, "sites": [["Rh", "2a", 0, 0, 0], ["Cu", "2c", 0, 0.5, 0], ["Cu", "4g", 0.0149, 0.2545, 0], ["Cu", "4h", 0.2378, 0.629, 0.5], ["Zn", "4h", 0.2393, 0.876, 0.5]], "relaxed_in": "r²SCAN", "starting_structure": "a calculated one from the Alexandria database"}, "values": {"unscreened_plasma_energy_of_free_electrons_eV": 4.84, "least_unscreened_plasma_energy_over_polarisations_eV": 4.08, "polarisation_of_plasmon_and_onset": "along c", "lowest_plasmon_eV": 10.86, "interband_onset_eV": null, "reflectance_percent": {"450 nm": 62, "550 nm": 65, "633 nm": 63, "650 nm": 63}, "permittivity_at_633_nm": {"ε1": -7.3, "ε2": 23}, "interband_ε2": {"0.5 eV": 123, "0.75 eV": 74, "1 eV": 39, "1.25 eV": 24, "1.5 eV": 21, "2 eV": 22, "3 eV": 9.2, "5 eV": 7.0}, "plasmonic_quality_−ε1/ε2_at_633_nm": 0.32, "colour_CIELAB": {"L*": 84, "a*": -2, "b*": 2, "C*": 3}, "sunlight_absorbed_by_an_opaque_piece_percent": 31, "daylight_through_a_10_nm_film_percent": 21, "width_of_hyperbolic_range_eV": 0.0, "absorption_of_a_small_sphere_in_water_um2_per_um3": {"400 to 700 nm": 18, "700 to 1350 nm": 4.3}, "mean_interband_ε2_from_800_to_2500_nm": 51}, "ground_state": {"method": "r²SCAN", "program": "dft", "energy_above_hull_meV_per_atom": 44, "magnetic_order": "none"}, "notes_on_the_results": {"notes": ["The free electrons' plasma energy is 4.84 eV (4.1 along a, 4.8 along b and 5.6 along c). The plasmon is given for light polarised along c, where the crystal conducts best. With the transitions between bands, the lowest plasmon lies at 10.86 eV, where that polarisation's ε₁ rises through zero and ε₂, with the free electrons' part, is 2.0.", "For light polarised along c, the ε₂ of the transitions between bands is already over 1 at 0.3 eV, the lowest energy that is looked at, so no onset is given. A clear window, in which it stays under 1 just above the plasmon, is looked for only where the plasmon lies under 5 eV.", "At 633 nm, depending on the polarisation, it reflects 62% along a, 63% along b and 65% along c, a contrast of 3 points.", "The absorption of a small sphere of it in water has no strong, clear peak between 0.5 and 5 eV, but rises to 69 μm² per μm³ by 5 eV. The sphere's plasmon needs ε₁ near −3.5 and a small ε₂."]}, "run_times": {"this_property": ["r²SCAN single point with independent-particle optics (16 atoms, 288 k-points, 144-point k-mesh for the optics, 212 bands, k·p interpolation between the k-points): 4.6 min on 4 vCPUs (Intel Xeon)."]}}